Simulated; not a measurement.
{"formula": "MgTeO4", "space_group": "Cmmm", "property": "band gap", "method": {"name": "HSE06, without phonons or spin–orbit coupling, but for the values that name the coupling", "program": "dft", "known_error": "In our tests on 150 semiconductors to which it gave 1 to 4 eV, HSE06 missed the measured gap by 0.3 eV on average, and was up to about 1 eV too narrow in ionic ones."}, "notes": ["The change that spin–orbit coupling makes to the gap is from HSE06 made self-consistent with it."], "structure": {"cell": {"a": 6.344, "b": 6.847, "c": 3.07}, "sites": [["Mg", "2a", 0, 0, 0], ["Te", "2c", 0.5, 0, 0.5], ["O", "4h", 0.2078, 0, 0.5], ["O", "4i", 0, 0.3139, 0]], "relaxed_in": "r²SCAN", "starting_structure": "a calculated one from the Open Quantum Materials Database"}, "values": {"band_gap_eV": 2.77, "gap_type": "direct", "valence_top_at": "Γ", "conduction_bottom_at": "Γ", "least_direct_gap_eV": 2.77, "band_gap_with_spin_orbit_eV": 2.78, "least_direct_gap_with_spin_orbit_eV": 2.78}, "ground_state": {"method": "r²SCAN", "program": "dft", "energy_above_hull_meV_per_atom": 21, "band_gap_eV": 1.65, "band_gap_with_spin_orbit_eV": 1.66, "magnetic_order": "none"}, "notes_on_the_results": {"notes": ["The remaining notes are on the crystal's structure and ground state.", "The crystal lies 21 meV per atom above another structure of this formula, one from the Materials Project in space group P2/c."]}, "run_times": {"this_property": ["HSE06 single point, 2 runs (6 atoms): 6 s (128 k-points) and 6 s (54 k-points) on 16 vCPUs (AMD EPYC).", "HSE06+SOC single point (6 atoms, 54 k-points): 12 s on 16 vCPUs (AMD EPYC).", "Together these used 6.4 vCPU-minutes."]}}